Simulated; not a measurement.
{"material": "amorphous Hf₀.₉Sm₀.₁O₁.₉₅ on 4H-SiC", "family": "amorphous insulators on GaN and silicon carbide", "design": {"channel": "4H-SiC", "host": "Hf", "guest": "Sm", "share": 0.1, "nitrogen": 0}, "what": "one periodic stack of amorphous Hf₀.₉Sm₀.₁O₁.₉₅ and 4H-SiC(0001), with two interfaces", "formula": "Hf32Sm4C120H24O82Si120", "method": "Quenched from the melt with the learned potential PET-MAD, and partly relaxed in r²SCAN (our DFT code) with the channel's inner planes held. The barriers use this stack's line-up, HSE06 edges for the channel, and dielectric-dependent PBE0 edges for the vibrating glass. The channel is two mirrored halves, whose backs are capped with hydrogen and face each other across a gap.", "check_against_measurements": {"summary": "Barriers for holes were compared with 18 photoemission values from three groups, mostly of simple oxides on GaN. A change of insulator within one group's values was 0.63 eV off, against 1.03 eV for predicting no change, but among the metal oxides alone it was hardly better than predicting no change. Barriers for electrons failed the same check (1.6 eV off, no better than no change), and oxynitrides, the interface's own dipole and the other properties are unchecked.", "properties": {"barrier for holes": {"bar": "missed, with an error in a change of 0.63 eV, where 0.5 was allowed and predicting no change gives 1.03", "least_change_taken_as_resolved": "0.65 eV"}}, "failed": {"barrier for electrons": "an error in a change of 1.63 eV, against a bar of 0.50 and 1.60 for predicting no change"}}, "known_limit": "Against 12 measured cases on GaN and SiC, ten of this method's conduction edges were within about 0.8 eV, as often high as low. MgO's was about 3 eV too low, and that of an oxide of Al and Ti 1.5 eV too high. So a change in the barrier for electrons between insulators was no better than predicting none. Where our DFT code holds a lanthanide's 4f shell in the core, it uses pslibrary's PAW files with an added f projector. That projector was set by agreement with VASP, so a repeat in VASP isn't wholly independent.", "caveats": ["The learned potential treated Sm as Y. DFT has Sm with its 4f shell in the core, so the edges leave out any 4f levels.", "By our own rule, a cell is partly crystallised if its cations' strongest Bragg peak is over half a perfect crystal's. Glassy ones have 0.15 to 0.4 of it, and some lie between.", "The hybrid's gaps of these glasses can miss those of real films by about 2 eV either way. Silica's is 9.9 eV against a measured 8.9 (Afanas'ev and Stesmans, 2000), and MgO's barriers on GaN are 2.3 eV for holes and 0.1 for electrons, against a measured 1.2 and 2.8 (Supardan and colleagues, 2019)."], "against_photoemission": "This very pair wasn't compared. In the check's HfO₂ on 4H-SiC, the insulator's conduction edge over the channel's valence edge is 0.23 eV above one group's measured value, and the barrier for holes is 0.57 eV above one group's measured value. This design may miss by another amount.", "quench_ps": 13.8, "partly_crystallised": false, "strongest_bragg_peak_of_the_cations": 0.495, "barriers_ev": {"electrons": 0.954, "holes": 2.147}, "r2scan_gap_at_one_k_point_ev": 2.439, "largest_force_left_ev_angstrom": 0.354, "structure_from_learned_potential": {"lattice_angstrom": [[9.228, 5.328, 0.0], [-9.228, 5.328, 0.0], [0.0, 0.0, 46.468]], "sites_fractional": [["Si", 0.0032, 0.5032, 0.5906], ["Si", 0.1688, 0.8368, 0.5894], ["Si", 0.0037, 0.0045, 0.5901], ["Si", 0.1706, 0.3371, 0.59], ["Si", 0.3347, 0.6712, 0.5891], ["Si", 0.3334, 0.1675, 0.5883], ["Si", 0.5, 0.5024, 0.591], ["Si", 0.6705, 0.8353, 0.5907], ["Si", 0.5012, 0.0004, 0.5908], ["Si", 0.6658, 0.3371, 0.5913], ["Si", 0.8357, 0.6692, 0.5907], ["Si", 0.8362, 0.172, 0.5912], ["C", 0.1678, 0.6702, 0.576], ["C", 0.3353, 0.0014, 0.5761], ["C", 0.1675, 0.1694, 0.5759], ["C", 0.3353, 0.5035, 0.5767], ["C", 0.504, 0.8356, 0.5766], ["C", 0.5, 0.3365, 0.5766], ["C", 0.6676, 0.6674, 0.5771], ["C", 0.8357, 0.0036, 0.5773], ["C", 0.6683, 0.1698, 0.5775], ["C", 0.8348, 0.502, 0.5774], ["C", 0.0019, 0.8369, 0.5767], ["C", 0.0027, 0.3362, 0.5769], ["Si", 0.1666, 0.6672, 0.5355], ["Si", 0.3338, 0.0, 0.5355], ["Si", 0.1663, 0.1669, 0.5354], ["Si", 0.3337, 0.5004, 0.5358], ["Si", 0.501, 0.8339, 0.5358], ["Si", 0.5003, 0.3342, 0.5358], ["Si", 0.6665, 0.6665, 0.5361], ["Si", 0.8335, 0.0007, 0.5361], ["Si", 0.6671, 0.1673, 0.5363], ["Si", 0.8334, 0.5001, 0.5363], ["Si", 0.0002, 0.8339, 0.5358], ["Si", 0.0002, 0.3337, 0.536], ["C", 0.1667, 0.5, 0.5221], ["C", 0.3333, 0.8333, 0.5221], ["C", 0.1667, 1.0, 0.5221], ["C", 0.3333, 0.3333, 0.5221], ["C", 0.5, 0.6667, 0.5221], ["C", 0.5, 0.1667, 0.5221], ["C", 0.6667, 0.5, 0.5221], ["C", 0.8333, 0.8333, 0.5221], ["C", 0.6667, 1.0, 0.5221], ["C", 0.8333, 0.3333, 0.5221], ["C", 0.0, 0.6667, 0.5221], ["C", 0.0, 0.1667, 0.5221], ["Si", 0.1667, 0.5, 0.4814], ["Si", 0.3333, 0.8333, 0.4814], ["Si", 0.1667, 1.0, 0.4814], ["Si", 0.3333, 0.3333, 0.4814], ["Si", 0.5, 0.6667, 0.4814], ["Si", 0.5, 0.1667, 0.4814], ["Si", 0.6667, 0.5, 0.4814], ["Si", 0.8333, 0.8333, 0.4814], ["Si", 0.6667, 1.0, 0.4814], ["Si", 0.8333, 0.3333, 0.4814], ["Si", 0.0, 0.6667, 0.4814], ["Si", 0.0, 0.1667, 0.4814], ["C", 0.1667, 0.6667, 0.4678], ["C", 0.3333, 0.0, 0.4678], ["C", 0.1667, 0.1667, 0.4678], ["C", 0.3333, 0.5, 0.4678], ["C", 0.5, 0.8333, 0.4678], ["C", 0.5, 0.3333, 0.4678], ["C", 0.6667, 0.6667, 0.4678], ["C", 0.8333, 0.0, 0.4678], ["C", 0.6667, 0.1667, 0.4678], ["C", 0.8333, 0.5, 0.4678], ["C", 0.0, 0.8333, 0.4678], ["C", 0.0, 0.3333, 0.4678], ["Si", 0.1667, 0.6667, 0.4272], ["Si", 0.3333, 0.0, 0.4272], ["Si", 0.1667, 0.1667, 0.4272], ["Si", 0.3333, 0.5, 0.4272], ["Si", 0.5, 0.8333, 0.4272], ["Si", 0.5, 0.3333, 0.4272], ["Si", 0.6667, 0.6667, 0.4272], ["Si", 0.8333, 0.0, 0.4272], ["Si", 0.6667, 0.1667, 0.4272], ["Si", 0.8333, 0.5, 0.4272], ["Si", 0.0, 0.8333, 0.4272], ["Si", 0.0, 0.3333, 0.4272], ["C", 1.0, 0.5, 0.4138], ["C", 0.1667, 0.8333, 0.4138], ["C", 0.0, 0.0, 0.4138], ["C", 0.1667, 0.3333, 0.4138], ["C", 0.3333, 0.6667, 0.4138], ["C", 0.3333, 0.1667, 0.4138], ["C", 0.5, 0.5, 0.4138], ["C", 0.6667, 0.8333, 0.4138], ["C", 0.5, 1.0, 0.4138], ["C", 0.6667, 0.3333, 0.4138], ["C", 0.8333, 0.6667, 0.4138], ["C", 0.8333, 0.1667, 0.4138], ["Si", 1.0, 0.5, 0.373], ["Si", 0.1667, 0.8333, 0.373], ["Si", 0.0, 0.0, 0.373], ["Si", 0.1667, 0.3333, 0.373], ["Si", 0.3333, 0.6667, 0.373], ["Si", 0.3333, 0.1667, 0.373], ["Si", 0.5, 0.5, 0.373], ["Si", 0.6667, 0.8333, 0.373], ["Si", 0.5, 1.0, 0.373], ["Si", 0.6667, 0.3333, 0.373], ["Si", 0.8333, 0.6667, 0.373], ["Si", 0.8333, 0.1667, 0.373], ["C", 0.1667, 0.6667, 0.3594], ["C", 0.3333, 0.0, 0.3594], ["C", 0.1667, 0.1667, 0.3594], ["C", 0.3333, 0.5, 0.3594], ["C", 0.5, 0.8333, 0.3594], ["C", 0.5, 0.3333, 0.3594], ["C", 0.6667, 0.6667, 0.3594], ["C", 0.8333, 0.0, 0.3594], ["C", 0.6667, 0.1667, 0.3594], ["C", 0.8333, 0.5, 0.3594], ["C", 0.0, 0.8333, 0.3594], ["C", 0.0, 0.3333, 0.3594], ["H", 0.1667, 0.6667, 0.3364], ["H", 0.3333, 0.0, 0.3364], ["H", 0.1667, 0.1667, 0.3364], ["H", 0.3333, 0.5, 0.3364], ["H", 0.5, 0.8333, 0.3364], ["H", 0.5, 0.3333, 0.3364], ["H", 0.6667, 0.6667, 0.3364], ["H", 0.8333, 0.0, 0.3364], ["H", 0.6667, 0.1667, 0.3364], ["H", 0.8333, 0.5, 0.3364], ["H", 0.0, 0.8333, 0.3364], ["H", 0.0, 0.3333, 0.3364], ["Si", 0.9955, 0.5039, 0.0004], ["Si", 0.161, 0.8347, 0.9994], ["Si", 0.9964, 0.001, 0.0012], ["Si", 0.1671, 0.3363, 0.0012], ["Si", 0.3299, 0.6676, 0.0001], ["Si", 0.3333, 0.1715, 0.0007], ["Si", 0.4971, 0.5038, 0.0017], ["Si", 0.667, 0.8381, 0.9995], ["Si", 0.5007, 0.0033, 0.9988], ["Si", 0.6627, 0.3323, 0.9994], ["Si", 0.8312, 0.6678, 0.9994], ["Si", 0.8308, 0.1671, 0.9993], ["C", 0.1642, 0.6696, 0.0131], ["C", 0.3315, 0.0016, 0.0123], ["C", 0.1657, 0.1685, 0.0139], ["C", 0.3312, 0.5032, 0.0148], ["C", 0.4982, 0.8351, 0.0126], ["C", 0.4986, 0.3362, 0.0137], ["C", 0.6662, 0.6705, 0.013], ["C", 0.8311, 0.002, 0.0138], ["C", 0.6654, 0.1677, 0.0135], ["C", 0.8287, 0.5001, 0.0132], ["C", 0.9967, 0.8337, 0.014], ["C", 0.9981, 0.336, 0.0127], ["Si", 0.1663, 0.6673, 0.0541], ["Si", 0.3331, 0.0002, 0.0537], ["Si", 0.1668, 0.1669, 0.0545], ["Si", 0.333, 0.5007, 0.0548], ["Si", 0.4999, 0.8338, 0.0538], ["Si", 0.4999, 0.3336, 0.0544], ["Si", 0.6671, 0.6678, 0.054], ["Si", 0.8325, 0.0001, 0.0543], ["Si", 0.6665, 0.1667, 0.0539], ["Si", 0.8324, 0.4998, 0.054], ["Si", 0.9994, 0.8331, 0.0543], ["Si", 0.9993, 0.3337, 0.0539], ["C", 0.1667, 0.5, 0.0676], ["C", 0.3333, 0.8333, 0.0676], ["C", 0.1667, 1.0, 0.0676], ["C", 0.3333, 0.3333, 0.0676], ["C", 0.5, 0.6667, 0.0676], ["C", 0.5, 0.1667, 0.0676], ["C", 0.6667, 0.5, 0.0676], ["C", 0.8333, 0.8333, 0.0676], ["C", 0.6667, 1.0, 0.0676], ["C", 0.8333, 0.3333, 0.0676], ["C", 0.0, 0.6667, 0.0676], ["C", 0.0, 0.1667, 0.0676], ["Si", 0.1667, 0.5, 0.1084], ["Si", 0.3333, 0.8333, 0.1084], ["Si", 0.1667, 1.0, 0.1084], ["Si", 0.3333, 0.3333, 0.1084], ["Si", 0.5, 0.6667, 0.1084], ["Si", 0.5, 0.1667, 0.1084], ["Si", 0.6667, 0.5, 0.1084], ["Si", 0.8333, 0.8333, 0.1084], ["Si", 0.6667, 1.0, 0.1084], ["Si", 0.8333, 0.3333, 0.1084], ["Si", 0.0, 0.6667, 0.1084], ["Si", 0.0, 0.1667, 0.1084], ["C", 0.1667, 0.6667, 0.1219], ["C", 0.3333, 0.0, 0.1219], ["C", 0.1667, 0.1667, 0.1219], ["C", 0.3333, 0.5, 0.1219], ["C", 0.5, 0.8333, 0.1219], ["C", 0.5, 0.3333, 0.1219], ["C", 0.6667, 0.6667, 0.1219], ["C", 0.8333, 0.0, 0.1219], ["C", 0.6667, 0.1667, 0.1219], ["C", 0.8333, 0.5, 0.1219], ["C", 0.0, 0.8333, 0.1219], ["C", 0.0, 0.3333, 0.1219], ["Si", 0.1667, 0.6667, 0.1626], ["Si", 0.3333, 0.0, 0.1626], ["Si", 0.1667, 0.1667, 0.1626], ["Si", 0.3333, 0.5, 0.1626], ["Si", 0.5, 0.8333, 0.1626], ["Si", 0.5, 0.3333, 0.1626], ["Si", 0.6667, 0.6667, 0.1626], ["Si", 0.8333, 0.0, 0.1626], ["Si", 0.6667, 0.1667, 0.1626], ["Si", 0.8333, 0.5, 0.1626], ["Si", 0.0, 0.8333, 0.1626], ["Si", 0.0, 0.3333, 0.1626], ["C", 1.0, 0.5, 0.176], ["C", 0.1667, 0.8333, 0.176], ["C", 0.0, 0.0, 0.176], ["C", 0.1667, 0.3333, 0.176], ["C", 0.3333, 0.6667, 0.176], ["C", 0.3333, 0.1667, 0.176], ["C", 0.5, 0.5, 0.176], ["C", 0.6667, 0.8333, 0.176], ["C", 0.5, 1.0, 0.176], ["C", 0.6667, 0.3333, 0.176], ["C", 0.8333, 0.6667, 0.176], ["C", 0.8333, 0.1667, 0.176], ["Si", 1.0, 0.5, 0.2167], ["Si", 0.1667, 0.8333, 0.2167], ["Si", 0.0, 0.0, 0.2167], ["Si", 0.1667, 0.3333, 0.2167], ["Si", 0.3333, 0.6667, 0.2167], ["Si", 0.3333, 0.1667, 0.2167], ["Si", 0.5, 0.5, 0.2167], ["Si", 0.6667, 0.8333, 0.2167], ["Si", 0.5, 1.0, 0.2167], ["Si", 0.6667, 0.3333, 0.2167], ["Si", 0.8333, 0.6667, 0.2167], ["Si", 0.8333, 0.1667, 0.2167], ["C", 0.1667, 0.6667, 0.2303], ["C", 0.3333, 0.0, 0.2303], ["C", 0.1667, 0.1667, 0.2303], ["C", 0.3333, 0.5, 0.2303], ["C", 0.5, 0.8333, 0.2303], ["C", 0.5, 0.3333, 0.2303], ["C", 0.6667, 0.6667, 0.2303], ["C", 0.8333, 0.0, 0.2303], ["C", 0.6667, 0.1667, 0.2303], ["C", 0.8333, 0.5, 0.2303], ["C", 0.0, 0.8333, 0.2303], ["C", 0.0, 0.3333, 0.2303], ["H", 0.1667, 0.6667, 0.2533], ["H", 0.3333, 0.0, 0.2533], ["H", 0.1667, 0.1667, 0.2533], ["H", 0.3333, 0.5, 0.2533], ["H", 0.5, 0.8333, 0.2533], ["H", 0.5, 0.3333, 0.2533], ["H", 0.6667, 0.6667, 0.2533], ["H", 0.8333, 0.0, 0.2533], ["H", 0.6667, 0.1667, 0.2533], ["H", 0.8333, 0.5, 0.2533], ["H", 0.0, 0.8333, 0.2533], ["H", 0.0, 0.3333, 0.2533], ["O", 0.8468, 0.1827, 0.6269], ["O", 0.4978, 0.994, 0.6256], ["O", 0.9584, 0.0952, 0.8471], ["Hf", 0.9013, 0.2597, 0.8155], ["O", 0.235, 0.7622, 0.7374], ["Hf", 0.3693, 0.3649, 0.9348], ["O", 0.8388, 0.6652, 0.9643], ["O", 0.6115, 0.3252, 0.8609], ["Hf", 0.9621, 0.6595, 0.9327], ["O", 0.0976, 0.4583, 0.7382], ["O", 0.5663, 0.8581, 0.913], ["O", 0.1057, 0.61, 0.9123], ["Hf", 0.7379, 0.0294, 0.9295], ["O", 0.8268, 0.1562, 0.9644], ["Hf", 0.5965, 0.6436, 0.721], ["O", 0.9284, 0.4268, 0.7947], ["Hf", 0.6242, 0.1421, 0.7702], ["O", 0.5008, 0.3225, 0.9129], ["Hf", 0.5231, 0.1673, 0.9347], ["O", 0.7022, 0.721, 0.6839], ["Hf", 0.8506, 0.8321, 0.6529], ["O", 0.7847, 0.2243, 0.6894], ["O", 0.8488, 0.2795, 0.8574], ["O", 0.4338, 0.176, 0.6718], ["O", 0.001, 0.6153, 0.8512], ["O", 0.3236, 0.6573, 0.9646], ["O", 0.5535, 0.8793, 0.6893], ["Hf", 0.9272, 0.4113, 0.7121], ["O", 0.4716, 0.9293, 0.7729], ["O", 0.5084, 0.0136, 0.9635], ["O", 0.3117, 0.5059, 0.9192], ["O", 0.2549, 0.8548, 0.679], ["O", 0.1907, 0.1817, 0.6706], ["O", 0.4882, 0.4988, 0.627], ["Hf", 0.1181, 0.1159, 0.7405], ["Hf", 0.4491, 0.8492, 0.7333], ["Hf", 0.9118, 0.7059, 0.8268], ["O", 0.1767, 0.3322, 0.6255], ["O", 0.486, 0.5076, 0.9666], ["O", 0.6575, 0.1435, 0.9081], ["Hf", 0.3927, 0.3264, 0.6561], ["O", 0.9996, 0.0024, 0.9663], ["Sm", 0.6268, 0.1682, 0.6535], ["O", 0.2682, 0.3127, 0.7341], ["O", 0.7776, 0.7048, 0.8662], ["O", 0.2817, 0.6071, 0.678], ["Hf", 0.0903, 0.7727, 0.7107], ["Hf", 0.0162, 0.2055, 0.6537], ["O", 0.1796, 0.3467, 0.9661], ["Hf", 0.2186, 0.9753, 0.8757], ["O", 0.1519, 0.9681, 0.7265], ["Hf", 0.2883, 0.443, 0.831], ["O", 0.4074, 0.6314, 0.7337], ["O", 0.6986, 0.617, 0.7529], ["Hf", 0.1225, 0.1023, 0.8207], ["Hf", 0.7857, 0.8985, 0.8581], ["O", 0.9161, 0.0683, 0.7339], ["O", 0.3231, 0.0323, 0.9161], ["Hf", 0.1486, 0.0074, 0.9401], ["Sm", 0.4945, 0.6975, 0.657], ["O", 0.4834, 0.4826, 0.8498], ["Hf", 0.2479, 0.4578, 0.7106], ["Sm", 0.8084, 0.9168, 0.7737], ["O", 0.7831, 0.3295, 0.7457], ["Sm", 0.1433, 0.6089, 0.7762], ["O", 0.0557, 0.0355, 0.7806], ["Hf", 0.2216, 0.0014, 0.6572], ["O", 0.6794, 0.8299, 0.6264], ["O", 0.0582, 0.3362, 0.6877], ["O", 0.5761, 0.5873, 0.9147], ["O", 0.5808, 0.3104, 0.7769], ["O", 0.8696, 0.0208, 0.8994], ["O", 0.2855, 0.5868, 0.8075], ["O", 0.0211, 0.5143, 0.6255], ["O", 0.6444, 0.9571, 0.8532], ["O", 0.1734, 0.193, 0.9198], ["Hf", 0.7938, 0.5039, 0.7687], ["O", 0.3227, 0.1612, 0.6236], ["O", 0.3321, 0.6781, 0.6244], ["O", 0.9994, 0.5191, 0.9646], ["O", 0.8422, 0.6852, 0.6256], ["O", 0.1479, 0.4081, 0.8641], ["O", 0.0082, 0.0097, 0.6263], ["O", 0.9915, 0.3206, 0.912], ["O", 0.2054, 0.1506, 0.8666], ["O", 0.7245, 0.527, 0.8121], ["O", 0.0122, 0.5835, 0.6838], ["O", 0.1442, 0.8362, 0.9639], ["O", 0.0916, 0.9086, 0.8387], ["O", 0.8671, 0.0187, 0.6728], ["Hf", 0.1302, 0.4711, 0.9392], ["Hf", 0.4994, 0.6914, 0.9368], ["O", 0.8292, 0.5159, 0.9029], ["O", 0.4436, 0.4816, 0.6885], ["O", 0.9345, 0.598, 0.7339], ["O", 0.6256, 0.1837, 0.8177], ["O", 0.6454, 0.3175, 0.9647], ["Hf", 0.6298, 0.5051, 0.8817], ["Hf", 0.7482, 0.0294, 0.7057], ["Hf", 0.5473, 0.3363, 0.8195], ["O", 0.7847, 0.1022, 0.7871], ["O", 0.8237, 0.8476, 0.8177], ["O", 0.6578, 0.8456, 0.7373], ["O", 0.1738, 0.8402, 0.6255], ["O", 0.0232, 0.8652, 0.676], ["O", 0.3283, 0.2662, 0.8147], ["Hf", 0.6129, 0.1246, 0.8599], ["O", 0.3985, 0.0103, 0.8604], ["O", 0.3349, 0.1789, 0.9641], ["O", 0.0456, 0.8515, 0.9097], ["O", 0.0995, 0.285, 0.8103], ["Hf", 0.0598, 0.2091, 0.8854], ["Hf", 0.9712, 0.4705, 0.8792], ["Hf", 0.1668, 0.6634, 0.6521], ["O", 0.6535, 0.3373, 0.6262], ["O", 0.9815, 0.6898, 0.7884], ["O", 0.6013, 0.0648, 0.7293], ["O", 0.6646, 0.8443, 0.9636]]}, "structure_after_r2scan": {"lattice_angstrom": [[9.228, 5.328, 0.0], [-9.228, 5.328, 0.0], [0.0, 0.0, 46.468]], "sites_fractional": [["Si", 0.0012, 0.4991, 0.5899], ["Si", 0.1678, 0.8319, 0.589], ["Si", 0.0033, 0.0006, 0.5894], ["Si", 0.1686, 0.3341, 0.5889], ["Si", 0.3336, 0.667, 0.5885], ["Si", 0.3321, 0.1629, 0.5876], ["Si", 0.4984, 0.498, 0.5901], ["Si", 0.6712, 0.8322, 0.5904], ["Si", 0.4982, 0.9949, 0.5904], ["Si", 0.6615, 0.3331, 0.5918], ["Si", 0.8343, 0.6652, 0.5901], ["Si", 0.838, 0.1687, 0.5907], ["C", 0.1666, 0.6662, 0.5756], ["C", 0.3339, 0.9973, 0.5756], ["C", 0.167, 0.1662, 0.5755], ["C", 0.3344, 0.5005, 0.576], ["C", 0.5035, 0.8322, 0.5765], ["C", 0.4985, 0.3325, 0.5762], ["C", 0.6667, 0.6641, 0.5767], ["C", 0.8356, 0.0006, 0.5769], ["C", 0.6674, 0.1668, 0.5782], ["C", 0.8318, 0.4972, 0.5775], ["C", 0.0011, 0.833, 0.5764], ["C", 0.0013, 0.3335, 0.5761], ["Si", 0.1664, 0.6666, 0.5354], ["Si", 0.3334, 0.9991, 0.5353], ["Si", 0.1662, 0.1663, 0.5353], ["Si", 0.3336, 0.5001, 0.5355], ["Si", 0.501, 0.8332, 0.5358], ["Si", 0.5001, 0.3336, 0.5356], ["Si", 0.6663, 0.6659, 0.5359], ["Si", 0.8336, 0.0001, 0.536], ["Si", 0.667, 0.167, 0.5365], ["Si", 0.8326, 0.499, 0.5363], ["Si", 0.0002, 0.8333, 0.5357], ["Si", 0.9999, 0.3333, 0.5357], ["C", 0.1667, 0.5, 0.5221], ["C", 0.3333, 0.8333, 0.5221], ["C", 0.1667, 1.0, 0.5221], ["C", 0.3333, 0.3333, 0.5221], ["C", 0.5, 0.6667, 0.5221], ["C", 0.5, 0.1667, 0.5221], ["C", 0.6667, 0.5, 0.5221], ["C", 0.8333, 0.8333, 0.5221], ["C", 0.6667, 1.0, 0.5221], ["C", 0.8333, 0.3333, 0.5221], ["C", 0.0, 0.6667, 0.5221], ["C", 0.0, 0.1667, 0.5221], ["Si", 0.1667, 0.5, 0.4814], ["Si", 0.3333, 0.8333, 0.4814], ["Si", 0.1667, 1.0, 0.4814], ["Si", 0.3333, 0.3333, 0.4814], ["Si", 0.5, 0.6667, 0.4814], ["Si", 0.5, 0.1667, 0.4814], ["Si", 0.6667, 0.5, 0.4814], ["Si", 0.8333, 0.8333, 0.4814], ["Si", 0.6667, 1.0, 0.4814], ["Si", 0.8333, 0.3333, 0.4814], ["Si", 0.0, 0.6667, 0.4814], ["Si", 0.0, 0.1667, 0.4814], ["C", 0.1667, 0.6667, 0.4678], ["C", 0.3333, 0.0, 0.4678], ["C", 0.1667, 0.1667, 0.4678], ["C", 0.3333, 0.5, 0.4678], ["C", 0.5, 0.8333, 0.4678], ["C", 0.5, 0.3333, 0.4678], ["C", 0.6667, 0.6667, 0.4678], ["C", 0.8333, 0.0, 0.4678], ["C", 0.6667, 0.1667, 0.4678], ["C", 0.8333, 0.5, 0.4678], ["C", 0.0, 0.8333, 0.4678], ["C", 0.0, 0.3333, 0.4678], ["Si", 0.1667, 0.6667, 0.4272], ["Si", 0.3333, 0.0, 0.4272], ["Si", 0.1667, 0.1667, 0.4272], ["Si", 0.3333, 0.5, 0.4272], ["Si", 0.5, 0.8333, 0.4272], ["Si", 0.5, 0.3333, 0.4272], ["Si", 0.6667, 0.6667, 0.4272], ["Si", 0.8333, 0.0, 0.4272], ["Si", 0.6667, 0.1667, 0.4272], ["Si", 0.8333, 0.5, 0.4272], ["Si", 0.0, 0.8333, 0.4272], ["Si", 0.0, 0.3333, 0.4272], ["C", 1.0, 0.5, 0.4138], ["C", 0.1667, 0.8333, 0.4138], ["C", 0.0, 0.0, 0.4138], ["C", 0.1667, 0.3333, 0.4138], ["C", 0.3333, 0.6667, 0.4138], ["C", 0.3333, 0.1667, 0.4138], ["C", 0.5, 0.5, 0.4138], ["C", 0.6667, 0.8333, 0.4138], ["C", 0.5, 1.0, 0.4138], ["C", 0.6667, 0.3333, 0.4138], ["C", 0.8333, 0.6667, 0.4138], ["C", 0.8333, 0.1667, 0.4138], ["Si", 1.0, 0.5, 0.373], ["Si", 0.1667, 0.8333, 0.373], ["Si", 0.0, 0.0, 0.373], ["Si", 0.1667, 0.3333, 0.373], ["Si", 0.3333, 0.6667, 0.373], ["Si", 0.3333, 0.1667, 0.373], ["Si", 0.5, 0.5, 0.373], ["Si", 0.6667, 0.8333, 0.373], ["Si", 0.5, 1.0, 0.373], ["Si", 0.6667, 0.3333, 0.373], ["Si", 0.8333, 0.6667, 0.373], ["Si", 0.8333, 0.1667, 0.373], ["C", 0.1667, 0.6667, 0.3594], ["C", 0.3333, 0.0, 0.3594], ["C", 0.1667, 0.1667, 0.3594], ["C", 0.3333, 0.5, 0.3594], ["C", 0.5, 0.8333, 0.3594], ["C", 0.5, 0.3333, 0.3594], ["C", 0.6667, 0.6667, 0.3594], ["C", 0.8333, 0.0, 0.3594], ["C", 0.6667, 0.1667, 0.3594], ["C", 0.8333, 0.5, 0.3594], ["C", 0.0, 0.8333, 0.3594], ["C", 0.0, 0.3333, 0.3594], ["H", 0.1667, 0.6667, 0.3364], ["H", 0.3333, 0.0, 0.3364], ["H", 0.1667, 0.1667, 0.3364], ["H", 0.3333, 0.5, 0.3364], ["H", 0.5, 0.8333, 0.3364], ["H", 0.5, 0.3333, 0.3364], ["H", 0.6667, 0.6667, 0.3364], ["H", 0.8333, 0.0, 0.3364], ["H", 0.6667, 0.1667, 0.3364], ["H", 0.8333, 0.5, 0.3364], ["H", 0.0, 0.8333, 0.3364], ["H", 0.0, 0.3333, 0.3364], ["Si", 0.997, 0.503, 0.0006], ["Si", 0.1619, 0.834, 0.9996], ["Si", 0.9969, 0.9999, 0.0006], ["Si", 0.1678, 0.3347, 0.001], ["Si", 0.3305, 0.6667, 1.0], ["Si", 0.3341, 0.1704, 0.0005], ["Si", 0.4978, 0.5027, 0.0016], ["Si", 0.6678, 0.8365, 0.9999], ["Si", 0.5013, 0.0016, 0.9991], ["Si", 0.6635, 0.3313, 0.9992], ["Si", 0.8316, 0.6668, 0.9995], ["Si", 0.8316, 0.1666, 0.9993], ["C", 0.1653, 0.6691, 0.0132], ["C", 0.3325, 0.001, 0.0122], ["C", 0.166, 0.167, 0.0136], ["C", 0.3317, 0.502, 0.0146], ["C", 0.4988, 0.8338, 0.0127], ["C", 0.4994, 0.3355, 0.0135], ["C", 0.6666, 0.6691, 0.0131], ["C", 0.8322, 0.0013, 0.0136], ["C", 0.6661, 0.167, 0.0135], ["C", 0.8296, 0.4991, 0.0131], ["C", 0.9973, 0.8334, 0.0138], ["C", 0.9991, 0.3351, 0.0126], ["Si", 0.1666, 0.6673, 0.0541], ["Si", 0.3331, 0.0, 0.0537], ["Si", 0.1667, 0.1666, 0.0543], ["Si", 0.3329, 0.5005, 0.0546], ["Si", 0.4999, 0.8334, 0.0538], ["Si", 0.4999, 0.3334, 0.0542], ["Si", 0.6671, 0.6675, 0.054], ["Si", 0.8328, 0.9999, 0.0542], ["Si", 0.6667, 0.1666, 0.0539], ["Si", 0.8324, 0.4995, 0.054], ["Si", 0.9993, 0.833, 0.0542], ["Si", 0.9995, 0.3335, 0.0539], ["C", 0.1667, 0.5, 0.0676], ["C", 0.3333, 0.8333, 0.0676], ["C", 0.1667, 1.0, 0.0676], ["C", 0.3333, 0.3333, 0.0676], ["C", 0.5, 0.6667, 0.0676], ["C", 0.5, 0.1667, 0.0676], ["C", 0.6667, 0.5, 0.0676], ["C", 0.8333, 0.8333, 0.0676], ["C", 0.6667, 1.0, 0.0676], ["C", 0.8333, 0.3333, 0.0676], ["C", 0.0, 0.6667, 0.0676], ["C", 0.0, 0.1667, 0.0676], ["Si", 0.1667, 0.5, 0.1084], ["Si", 0.3333, 0.8333, 0.1084], ["Si", 0.1667, 1.0, 0.1084], ["Si", 0.3333, 0.3333, 0.1084], ["Si", 0.5, 0.6667, 0.1084], ["Si", 0.5, 0.1667, 0.1084], ["Si", 0.6667, 0.5, 0.1084], ["Si", 0.8333, 0.8333, 0.1084], ["Si", 0.6667, 1.0, 0.1084], ["Si", 0.8333, 0.3333, 0.1084], ["Si", 0.0, 0.6667, 0.1084], ["Si", 0.0, 0.1667, 0.1084], ["C", 0.1667, 0.6667, 0.1219], ["C", 0.3333, 0.0, 0.1219], ["C", 0.1667, 0.1667, 0.1219], ["C", 0.3333, 0.5, 0.1219], ["C", 0.5, 0.8333, 0.1219], ["C", 0.5, 0.3333, 0.1219], ["C", 0.6667, 0.6667, 0.1219], ["C", 0.8333, 0.0, 0.1219], ["C", 0.6667, 0.1667, 0.1219], ["C", 0.8333, 0.5, 0.1219], ["C", 0.0, 0.8333, 0.1219], ["C", 0.0, 0.3333, 0.1219], ["Si", 0.1667, 0.6667, 0.1626], ["Si", 0.3333, 0.0, 0.1626], ["Si", 0.1667, 0.1667, 0.1626], ["Si", 0.3333, 0.5, 0.1626], ["Si", 0.5, 0.8333, 0.1626], ["Si", 0.5, 0.3333, 0.1626], ["Si", 0.6667, 0.6667, 0.1626], ["Si", 0.8333, 0.0, 0.1626], ["Si", 0.6667, 0.1667, 0.1626], ["Si", 0.8333, 0.5, 0.1626], ["Si", 0.0, 0.8333, 0.1626], ["Si", 0.0, 0.3333, 0.1626], ["C", 1.0, 0.5, 0.176], ["C", 0.1667, 0.8333, 0.176], ["C", 0.0, 0.0, 0.176], ["C", 0.1667, 0.3333, 0.176], ["C", 0.3333, 0.6667, 0.176], ["C", 0.3333, 0.1667, 0.176], ["C", 0.5, 0.5, 0.176], ["C", 0.6667, 0.8333, 0.176], ["C", 0.5, 1.0, 0.176], ["C", 0.6667, 0.3333, 0.176], ["C", 0.8333, 0.6667, 0.176], ["C", 0.8333, 0.1667, 0.176], ["Si", 1.0, 0.5, 0.2167], ["Si", 0.1667, 0.8333, 0.2167], ["Si", 0.0, 0.0, 0.2167], ["Si", 0.1667, 0.3333, 0.2167], ["Si", 0.3333, 0.6667, 0.2167], ["Si", 0.3333, 0.1667, 0.2167], ["Si", 0.5, 0.5, 0.2167], ["Si", 0.6667, 0.8333, 0.2167], ["Si", 0.5, 1.0, 0.2167], ["Si", 0.6667, 0.3333, 0.2167], ["Si", 0.8333, 0.6667, 0.2167], ["Si", 0.8333, 0.1667, 0.2167], ["C", 0.1667, 0.6667, 0.2303], ["C", 0.3333, 0.0, 0.2303], ["C", 0.1667, 0.1667, 0.2303], ["C", 0.3333, 0.5, 0.2303], ["C", 0.5, 0.8333, 0.2303], ["C", 0.5, 0.3333, 0.2303], ["C", 0.6667, 0.6667, 0.2303], ["C", 0.8333, 0.0, 0.2303], ["C", 0.6667, 0.1667, 0.2303], ["C", 0.8333, 0.5, 0.2303], ["C", 0.0, 0.8333, 0.2303], ["C", 0.0, 0.3333, 0.2303], ["H", 0.1667, 0.6667, 0.2533], ["H", 0.3333, 0.0, 0.2533], ["H", 0.1667, 0.1667, 0.2533], ["H", 0.3333, 0.5, 0.2533], ["H", 0.5, 0.8333, 0.2533], ["H", 0.5, 0.3333, 0.2533], ["H", 0.6667, 0.6667, 0.2533], ["H", 0.8333, 0.0, 0.2533], ["H", 0.6667, 0.1667, 0.2533], ["H", 0.8333, 0.5, 0.2533], ["H", 0.0, 0.8333, 0.2533], ["H", 0.0, 0.3333, 0.2533], ["O", 0.8529, 0.1761, 0.6264], ["O", 0.4888, 0.9828, 0.6251], ["O", 0.9676, 0.0747, 0.8467], ["Hf", 0.918, 0.2419, 0.8166], ["O", 0.2528, 0.7545, 0.7355], ["Hf", 0.3746, 0.3641, 0.9344], ["O", 0.8386, 0.665, 0.9645], ["O", 0.661, 0.3287, 0.8636], ["Hf", 0.9712, 0.6624, 0.9349], ["O", 0.1156, 0.4448, 0.7378], ["O", 0.5748, 0.8536, 0.9129], ["O", 0.094, 0.595, 0.9116], ["Hf", 0.7479, 0.0199, 0.9309], ["O", 0.83, 0.1572, 0.9643], ["Hf", 0.6069, 0.6215, 0.7203], ["O", 0.9452, 0.4082, 0.7955], ["Hf", 0.6404, 0.1225, 0.7722], ["O", 0.4998, 0.3097, 0.9123], ["Hf", 0.5297, 0.1615, 0.9352], ["O", 0.7133, 0.7088, 0.6837], ["Hf", 0.8595, 0.8245, 0.6527], ["O", 0.7957, 0.2118, 0.6916], ["O", 0.8741, 0.2541, 0.8602], ["O", 0.4418, 0.1551, 0.6717], ["O", 0.9917, 0.5802, 0.8528], ["O", 0.3242, 0.6564, 0.9643], ["O", 0.5647, 0.8769, 0.6895], ["Hf", 0.941, 0.3977, 0.7135], ["O", 0.4846, 0.9095, 0.7736], ["O", 0.5088, 0.0081, 0.9638], ["O", 0.3121, 0.5049, 0.9197], ["O", 0.2583, 0.835, 0.6777], ["O", 0.2101, 0.1804, 0.668], ["O", 0.4873, 0.4896, 0.6259], ["Hf", 0.1319, 0.0989, 0.7426], ["Hf", 0.4667, 0.8347, 0.7329], ["Hf", 0.9194, 0.6867, 0.8287], ["O", 0.1692, 0.3296, 0.6239], ["O", 0.4887, 0.5081, 0.9664], ["O", 0.6697, 0.1389, 0.9092], ["Hf", 0.4202, 0.3152, 0.6546], ["O", 0.9999, 0.0005, 0.9655], ["Sm", 0.6436, 0.1532, 0.6532], ["O", 0.2801, 0.2929, 0.7334], ["O", 0.7836, 0.6874, 0.8682], ["O", 0.2773, 0.5818, 0.6769], ["Hf", 0.1012, 0.7578, 0.7105], ["Hf", 0.0292, 0.1941, 0.6528], ["O", 0.18, 0.3422, 0.9658], ["Hf", 0.2341, 0.9657, 0.8766], ["O", 0.1586, 0.9533, 0.7255], ["Hf", 0.3077, 0.4188, 0.8293], ["O", 0.4188, 0.6155, 0.7313], ["O", 0.7098, 0.5931, 0.752], ["Hf", 0.1362, 0.0797, 0.8216], ["Hf", 0.7962, 0.8827, 0.8604], ["O", 0.9322, 0.0499, 0.7342], ["O", 0.3292, 0.0225, 0.9171], ["Hf", 0.1526, 0.0092, 0.9397], ["Sm", 0.4983, 0.6847, 0.6569], ["O", 0.5014, 0.4527, 0.8489], ["Hf", 0.2577, 0.4354, 0.7094], ["Sm", 0.8161, 0.8867, 0.7748], ["O", 0.7966, 0.3151, 0.7471], ["Sm", 0.1641, 0.6011, 0.7764], ["O", 0.0687, 0.0083, 0.7818], ["Hf", 0.234, 0.9904, 0.6567], ["O", 0.6854, 0.8274, 0.6258], ["O", 0.0648, 0.317, 0.6881], ["O", 0.5644, 0.572, 0.9141], ["O", 0.5932, 0.2865, 0.7797], ["O", 0.8757, 0.0097, 0.9], ["O", 0.3132, 0.5668, 0.8057], ["O", 0.0145, 0.5068, 0.6248], ["O", 0.6529, 0.9369, 0.8534], ["O", 0.1815, 0.1934, 0.919], ["Hf", 0.8077, 0.4863, 0.7702], ["O", 0.3255, 0.1525, 0.6228], ["O", 0.3299, 0.6694, 0.6238], ["O", 0.0027, 0.5182, 0.9648], ["O", 0.8408, 0.6767, 0.6249], ["O", 0.1787, 0.3884, 0.8624], ["O", 0.01, 0.0041, 0.6256], ["O", 0.9965, 0.3142, 0.9115], ["O", 0.2095, 0.13, 0.8673], ["O", 0.7343, 0.5099, 0.8124], ["O", 0.0125, 0.5664, 0.6842], ["O", 0.1454, 0.8349, 0.9639], ["O", 0.1078, 0.8855, 0.8399], ["O", 0.8705, 0.0086, 0.6717], ["Hf", 0.13, 0.4648, 0.9391], ["Hf", 0.499, 0.6863, 0.9371], ["O", 0.8198, 0.5092, 0.9078], ["O", 0.4572, 0.4663, 0.6876], ["O", 0.9564, 0.5846, 0.7363], ["O", 0.6601, 0.1748, 0.8204], ["O", 0.6476, 0.3156, 0.9644], ["Hf", 0.6349, 0.4893, 0.8837], ["Hf", 0.765, 0.0174, 0.7067], ["Hf", 0.5671, 0.3171, 0.8222], ["O", 0.8037, 0.0859, 0.7878], ["O", 0.8349, 0.8267, 0.8205], ["O", 0.6703, 0.8243, 0.7358], ["O", 0.1729, 0.8301, 0.6249], ["O", 0.0332, 0.8565, 0.675], ["O", 0.3442, 0.2368, 0.8152], ["Hf", 0.6341, 0.1087, 0.8622], ["O", 0.422, 0.0262, 0.8601], ["O", 0.3374, 0.1774, 0.9638], ["O", 0.0517, 0.8492, 0.9101], ["O", 0.1156, 0.2616, 0.8096], ["Hf", 0.0649, 0.2038, 0.8839], ["Hf", 0.9349, 0.4436, 0.8834], ["Hf", 0.1652, 0.6463, 0.6516], ["O", 0.6367, 0.3274, 0.6271], ["O", 0.9898, 0.6735, 0.7903], ["O", 0.6233, 0.0503, 0.7316], ["O", 0.6674, 0.8408, 0.9638]]}, "definitions": "The barrier for holes is the channel's valence edge less the insulator's, and that for electrons is the insulator's conduction edge less the channel's. By our own rule, the glass's valence edge passes over one filled level for every 20 anions, which in oxides usually puts it 0.2 to 0.7 eV under the highest, and with nitrogen can put it further. Its conduction edge passes over up to as many empty levels that are spread over fewer than ten atoms.", "run_times": ["r²SCAN and HSE06 on the channel's crystal in our DFT code (8 atoms): 8 s on 16 vCPUs (Intel Xeon).", "melt, quench and vibrations of the glass with PET-MAD, 6 runs (106 atoms): 2,158 to 2,263 s each on 4 vCPUs (AMD EPYC).", "r²SCAN relaxation of the glass in our DFT code, 6 runs (106 atoms): 263 to 581 s each on 16 vCPUs (Intel Xeon).", "levels of the glass in our DFT code, once with HSE06 and twice with dielectric-dependent PBE0, 6 runs (106 atoms): 691 to 991 s each on 16 vCPUs (Intel Xeon).", "melt and quench of the insulator on the channel with PET-MAD, 10 runs (286 atoms): 1,383 to 1,623 s each on 16 vCPUs (AMD EPYC).", "r²SCAN relaxation of the stack in our DFT code, 10 runs (382 atoms): 334 to 851 s each on 16 vCPUs (Intel Xeon)."]}